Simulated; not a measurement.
{"formula": "CaMgCoF6", "space_group": "P-31c", "property": "band gap", "method": {"name": "HSE06, without phonons or spin–orbit coupling", "program": "dft", "known_error": "In our tests on 44 magnetic insulators of 3d metals, HSE06 missed the measured gap, mostly an edge of absorption, by 0.7 eV on average, and was usually too wide."}, "notes": ["Excitations within a partly filled d shell can absorb light far below this gap.", "The remaining notes are on the crystal's structure and ground state.", "r²SCAN+U can choose the wrong magnetic order, or give one to a crystal that really has none."], "caution": "The crystal's structure or ground state is in some doubt; see the notes after the results.", "structure": {"cell": {"a": 5.242, "c": 9.667}, "sites": [["Ca", "2b", 0, 0, 0], ["Mg", "2c", "1/3", "2/3", 0.25], ["Co", "2d", "2/3", "1/3", 0.25], ["F", "12i", 0.0085, 0.3553, 0.1389]], "relaxed_in": "r²SCAN+U (U = 2.3 eV on Co)", "starting_structure": "a calculated one from the Alexandria database"}, "values": {"band_gap_eV": 5.25, "gap_type": "direct", "valence_top_at": "Γ", "conduction_bottom_at": "Γ", "least_direct_gap_eV": 5.25, "sizes_of_the_largest_moments_within_atomic_spheres_μB": {"Co": 2.66}}, "ground_state": {"method": "r²SCAN+U", "program": "dft", "energy_above_hull_meV_per_atom": 26, "band_gap_eV": 4.1, "magnetic_order": "ferromagnetic", "kind_of_order_is_decided_in_this_method": false}, "notes_on_the_results": {"notes": ["Both edges belong to the minority spin.", "The valence bands are as high at M, to within 0.01 eV.", "The remaining notes are on the crystal's structure and ground state.", "The magnetic order is undecided, since the lowest states are too close to rank with confidence."]}, "run_times": {"this_property": ["HSE06 single point (18 atoms, 32 k-points, spin-polarised): 26 s on 16 vCPUs (AMD EPYC)."]}}